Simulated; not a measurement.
{"formula": "Cs3Sr2PaSe6", "space_group": "C2/m", "property": "Bader charges", "method": {"name": "r²SCAN+rVV10, with Bader's analysis of the density", "program": "our DFT code", "known_error": "In our tests on over 100 crystals, our DFT code's and VASP's mean charges of an element differed by 0.01 e in the median, and by about 0.3 e at most, in perchlorates, where our DFT code's match a calculation with all the electrons."}, "notes": ["A Bader charge is not an oxidation state: in a salt it's usually smaller, and in an alloy it also counts how the atoms share the space.", "Our own script averages the atoms' charges, and gives any maximum of the density on a bond between two like atoms of a non-metal or metalloid to those atoms.", "The values leave out spin–orbit coupling.", "The remaining notes are on the crystal's structure and ground state.", "Few compounds of Pa have been made, so a missing competing phase is likelier than usual.", "The gap in r²SCAN+rVV10 is typically 20 to 30% too narrow, by our tests.", "With spin–orbit coupling a gap in r²SCAN+rVV10 is usually too narrow, so it needn't be nearer the real one than the gap without."], "structure": {"cell": {"a": 7.664, "b": 13.236, "c": 8.65, "beta": 107.01}, "sites": [["Cs", "2a", 0, 0, 0], ["Cs", "4g", 0, 0.3236, 0], ["Sr", "4h", 0, 0.1656, 0.5], ["Pa", "2d", 0, 0.5, 0.5], ["Se", "4i", 0.2643, 0, 0.6955], ["Se", "8j", 0.2146, 0.3487, 0.6905]], "relaxed_in": "r²SCAN+rVV10", "starting_structure": "a calculated one from the Alexandria database"}, "values": {"mean_charges_e": {"Cs": 0.77, "Sr": 1.51, "Pa": 2.21, "Se": -1.26}, "mean_basin_volumes_Å3": {"Cs": 38.9, "Sr": 19.9, "Pa": 20.2, "Se": 40.5}}, "ground_state": {"method": "r²SCAN+rVV10", "program": "our DFT code", "energy_above_hull_meV_per_atom": 0, "magnetic_order": "none"}, "run_times": {"this_property": ["Our DFT code, r²SCAN+rVV10 single point with Bader charges (12 atoms, 100 k-points): 10 s on 16 vCPUs (AMD EPYC)."]}}